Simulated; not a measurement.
{"material": "ZrRh₃ on 6H-SiC(0001)", "family": "contacts to silicon carbide", "design": {"semiconductor": "6H-SiC", "face": "(0001)", "contact": "ZrRh3"}, "name": "ZrRh₃ on 6H-SiC(0001)", "semiconductor": "6H-SiC", "semiconductor_face": "(0001)", "contact": "ZrRh3", "contact_structure": "relaxed from COD 1539035", "contact_space_group": "Pm-3m", "spin": "none, so any magnetic order is left out", "terminating_element": null, "segregated_element": null, "method": "Periodic cells of alternating semiconductor and contact, each with two interfaces and its own orientation of the contact, which takes the strain. The learned potential PET-MAD chose each cell's endings and arrangement. Our DFT code then relaxed all but the semiconductor's middle in r²SCAN (PAW, 480 eV). A barrier joins r²SCAN's Fermi level to the bulk's HSE06 band edges through the electrostatic potential in that middle, with spin–orbit coupling in the valence edge. It is the named face's, and the interface energy is the mean of that face's and the opposite one's. The interface energy is against the bulk semiconductor and the strained contact, whose strain energy is the learned potential's, at the chemical potentials given, which are in the middle of any range that is left free, and against the pure element for any added atoms. That with no reservoir has each cell at the potentials that favour it least, of those that the two crystals allow. A relaxation has settled once its forces are under 0.12 eV/Å and the next step promises under 0.03 eV, or once they are under 0.35 eV/Å and two steps have gained under 0.03 eV.", "check_against_measurements": {"summary": "This method failed its comparison with measurements on such contacts. Against 8 published barriers of cleanly laid or reacted contacts on bare 6H-SiC, it was 0.39 eV off (root mean square), and 0.18 eV too high on average. Seven more, on oxygen-covered 3C-SiC, were 0.71 eV too low. Over all 15, the difference between two contacts was 0.51 eV off, which is worse than the 0.41 eV of predicting none, and had the right sign in only 12 of 23 pairs that differ by 0.2 eV or more. Most compounds, and interface energies, are unchecked. The calculated gaps are 0.11 to 0.14 eV under the measured ones in Hara's thesis (Kyoto University). So these values are this method's, and aren't known to be a real contact's.", "properties": {}}, "notes": ["on this polar face the barrier is rough, as the potential's slope in the semiconductor's middle is followed in a straight line to the face", "every interface is clean and at 0 K; the search lets the outer 3 to 4 Å of each crystal mix, which for a reactive metal can take up most or all of the contact, as that may be only 11 Å thick", "the search is short and can miss the lowest arrangement, and the barriers have no image lowering or band bending", "the k-mesh is shifted to leave out the zone's centre, so states at a band's very edge aren't sampled; a negative barrier means that the Fermi level lies in the band, and its size is rough", "VASP supplied the band edges' small steps from the k-mesh to the true extrema, and the spin–orbit shift", "the search could add or remove outer atoms, so the element that meets the contact needn't be the one that usually ends this face"], "caution": "Some of these results are doubtful; see the notes after them.", "electron_barrier_eV": 1.13, "hole_barrier_eV": 1.78, "hse06_band_gap_eV": 2.91, "interface_energy_J_per_m2": 1.04, "interface_energy_with_no_reservoir_J_per_m2": 1.49, "values_are": "means over the cells", "cells_without_a_result": 0, "barrier_standard_error_eV": 0.27, "barrier_standard_error_is": "from these cells' scatter", "chemical_potentials_against_the_elements_eV": {"Si": -0.36, "C": -0.36, "Zr": -1.49, "Rh": -0.5}, "cells": [{"contact_face": "(100)", "contact_strains_percent": [-0.3, -4.1], "area_angstrom2": 73.8, "formula": "C72Rh60Si81Zr20", "electron_barrier_eV": 1.4, "hole_barrier_eV": 1.51, "interface_energy_J_per_m2": 0.83, "rough_electron_barrier_at_the_opposite_face_eV": 0.87, "k_mesh": [6, 2, 1], "largest_force_eV_per_angstrom": 0.071, "relaxation_settled": true, "thickest_mixed_layer_angstrom": 0.0, "contact_atoms": 80, "contact_atoms_over_3.6_angstrom_from_the_semiconductors": 55, "structure_from_the_learned_potential": {"lattice_angstrom": [[0.0, 5.329, 0.0], [-13.845, -2.664, 0.0], [0.277, -1.54, 38.074]], "species": ["Rh", "Zr", "Zr", "Zr", "Zr", "Zr", "Rh", "Rh", "Rh", "Rh", "Rh", "Rh", "Rh", "Rh", "Rh", "Rh", "Rh", "Rh", "Rh", "Rh", "Si", "Si", "Si", "Si", "Si", "Si", "Si", "Si", "Si", "C", "C", "C", "C", "C", "C", "C", "C", "C", "Si", "Si", "Si", "Si", "Si", "Si", "Si", "Si", "Si", "C", "C", "C", "C", "C", "C", "C", "C", "C", "Si", "Si", "Si", "Si", "Si", "Si", "Si", "Si", "Si", "C", "C", "C", "C", "C", "C", "C", "C", "C", "Si", "Si", "Si", "Si", "Si", "Si", "Si", "Si", "Si", "C", "C", "C", "C", "C", "C", "C", "C", "C", "Si", "Si", "Si", "Si", "Si", "Si", "Si", "Si", "Si", "C", "C", "C", "C", "C", "C", "C", "C", "C", "Si", "Si", "Si", "Si", "Si", "Si", "Si", "Si", "Si", "C", "C", "C", "C", "C", "C", "C", "C", "C", "Si", "Si", "Si", "Si", "Si", "Si", "Si", "Si", "Si", "C", "C", "C", "C", "C", "C", "C", "C", "C", "Si", "Si", "Si", "Si", "Si", "Si", "Si", "Si", "Si", "C", "C", "C", "C", "C", "C", "C", "C", "C", "Si", "Si", "Si", "Si", "Si", "Si", "Si", "Si", "Si", "Rh", "Rh", "Rh", "Rh", "Zr", "Rh", "Zr", "Zr", "Zr", "Zr", "Rh", "Rh", "Rh", "Rh", "Rh", "Rh", "Rh", "Rh", "Rh", "Rh", "Zr", "Zr", "Zr", "Zr", "Zr", "Rh", "Rh", "Rh", "Rh", "Rh", "Rh", "Rh", "Rh", "Rh", "Rh", "Rh", "Rh", "Rh", "Rh", "Rh", "Zr", "Zr", "Zr", "Zr", "Zr", "Rh", "Rh", "Rh", "Rh", "Rh", "Rh", "Rh", "Rh", "Rh", "Rh", "Rh", "Rh", "Rh", "Rh", "Rh"], "cartesian_positions_angstrom": [[-12.308, 1.756, -13.361], [-12.31, -0.905, -13.374], [-9.56, 1.754, -13.35], [-1.213, 4.419, -13.35], [-4.024, 1.756, -13.29], [-6.749, -0.909, -13.29], [-9.51, -0.908, -13.264], [-1.262, 1.758, -13.263], [-3.972, 4.42, -13.201], [-6.799, 1.755, -13.199], [-10.968, 3.069, -11.275], [-13.652, -2.26, -11.276], [-10.967, 0.453, -11.252], [-13.649, 0.451, -11.249], [-2.549, 0.425, -11.076], [-8.226, 3.091, -11.078], [-2.557, 3.085, -11.073], [-8.217, 0.419, -11.072], [-5.392, 3.089, -11.043], [-5.382, 0.425, -11.045], [-12.308, 1.787, -9.815], [-1.2, 4.416, -9.754], [-9.572, 1.752, -9.752], [-10.031, -0.92, -9.738], [-0.743, 1.743, -9.736], [-4.088, 4.415, -9.702], [-6.685, 1.749, -9.701], [-3.761, 1.745, -9.682], [-7.01, -0.92, -9.683], [-10.661, -0.905, -7.918], [-0.109, 1.76, -7.917], [-12.308, 1.788, -7.917], [-9.276, 1.77, -7.871], [-1.495, 4.434, -7.872], [-3.2, 1.765, -7.847], [-7.57, -0.9, -7.848], [-6.241, 1.768, -7.845], [-4.529, 4.433, -7.845], [-12.308, -0.018, -7.37], [-9.164, 0.002, -7.234], [-1.606, 2.667, -7.233], [-10.778, 2.664, -7.235], [-13.839, -2.665, -7.235], [-3.041, 0.003, -7.208], [-7.729, 2.667, -7.207], [-4.682, 2.674, -7.199], [-6.088, 0.008, -7.2], [-12.308, -0.014, -5.423], [-9.211, -0.001, -5.348], [-10.776, 2.662, -5.35], [-6.131, 0.006, -5.324], [-7.712, 2.667, -5.33], [-3.06, 0.002, -5.33], [-4.639, 2.67, -5.324], [0.006, -0.002, -5.35], [-1.559, 2.664, -5.348], [0.001, 1.777, -4.733], [-10.771, -0.887, -4.733], [-12.307, 1.763, -4.73], [-7.682, -0.886, -4.706], [-9.238, 1.775, -4.708], [-4.605, 4.445, -4.699], [-6.165, 1.781, -4.699], [-1.532, 4.44, -4.708], [-3.088, 1.778, -4.706], [0.0, 1.776, -2.831], [-10.768, -0.888, -2.831], [-12.307, 1.776, -2.831], [-7.692, -0.888, -2.831], [-9.23, 1.776, -2.831], [-4.615, 4.441, -2.831], [-6.153, 1.776, -2.831], [-1.538, 4.441, -2.831], [-3.077, 1.776, -2.831], [-1.538, 0.888, -2.204], [-12.307, -1.776, -2.204], [0.0, 3.553, -2.204], [-9.23, -1.776, -2.204], [-10.768, 0.888, -2.204], [-6.153, 3.553, -2.204], [-7.692, 0.888, -2.204], [-3.077, 3.553, -2.204], [-4.615, 0.888, -2.204], [-1.538, 0.888, -0.317], [-12.307, -1.776, -0.317], [0.0, 3.553, -0.317], [-9.23, -1.776, -0.317], [-10.768, 0.888, -0.317], [-6.153, 3.553, -0.317], [-7.692, 0.888, -0.317], [-3.077, 3.553, -0.317], [-4.615, 0.888, -0.317], [-12.307, 0.0, 0.314], [-9.23, 0.0, 0.314], [-10.768, 2.664, 0.314], [-6.153, 0.0, 0.314], [-7.692, 2.664, 0.314], [-3.077, 0.0, 0.314], [-4.615, 2.664, 0.314], [0.0, 0.0, 0.314], [-1.538, 2.664, 0.314], [-12.307, 0.0, 2.206], [-9.23, 0.0, 2.206], [-10.768, 2.664, 2.206], [-6.153, 0.0, 2.206], [-7.692, 2.664, 2.206], [-3.077, 0.0, 2.206], [-4.615, 2.664, 2.206], [0.0, 0.0, 2.206], [-1.538, 2.664, 2.206], [-1.538, 0.888, 2.831], [-12.307, -1.776, 2.831], [0.0, 3.553, 2.831], [-9.23, -1.776, 2.831], [-10.768, 0.888, 2.831], [-6.153, 3.553, 2.831], [-7.692, 0.888, 2.831], [-3.077, 3.553, 2.831], [-4.615, 0.888, 2.831], [-1.542, 0.882, 4.72], [-12.305, -1.766, 4.719], [-0.004, 3.559, 4.72], [-9.23, -1.783, 4.722], [-10.762, 0.89, 4.721], [-6.155, 3.562, 4.719], [-7.697, 0.889, 4.721], [-3.073, 3.547, 4.72], [-4.611, 0.895, 4.72], [-0.011, 1.78, 5.336], [-10.756, -0.887, 5.349], [-12.302, 1.784, 5.331], [-7.704, -0.887, 5.35], [-9.23, 1.774, 5.368], [-4.605, 4.445, 5.335], [-6.158, 1.783, 5.331], [-1.546, 4.437, 5.361], [-3.068, 1.773, 5.36], [-12.3, 1.782, 7.204], [-6.162, 1.782, 7.205], [-4.598, 4.443, 7.215], [-0.018, 1.779, 7.217], [-10.747, -0.885, 7.242], [-7.714, -0.885, 7.245], [-3.062, 1.775, 7.267], [-1.553, 4.44, 7.269], [-9.23, 1.78, 7.284], [-12.31, -0.008, 7.787], [-6.15, -0.008, 7.788], [-4.622, 2.662, 7.825], [-13.838, 2.663, 7.83], [-10.781, 2.674, 7.882], [-7.679, 2.674, 7.888], [-3.09, 0.008, 7.918], [-1.527, 2.673, 7.921], [-9.231, 0.015, 7.939], [-12.322, -0.047, 9.63], [-6.137, -0.047, 9.632], [-4.645, 2.637, 9.691], [-13.816, 2.641, 9.7], [-10.812, 2.684, 9.796], [-7.649, 2.687, 9.808], [-3.114, 0.033, 9.882], [-1.505, 2.699, 9.889], [-9.233, 0.049, 9.932], [-12.327, 1.648, 10.352], [-6.129, 1.649, 10.357], [-4.676, 4.36, 10.416], [-13.781, -0.96, 10.423], [-10.848, -0.848, 10.46], [-7.615, -0.839, 10.462], [-3.12, 1.892, 10.477], [-1.5, 4.562, 10.478], [-9.233, 1.941, 10.504], [-12.094, 0.276, 12.547], [-6.414, 0.276, 12.549], [-3.815, 2.865, 12.657], [-0.863, 0.196, 12.668], [-9.252, 0.15, 12.763], [-9.265, 2.804, 12.775], [-1.099, 2.853, 12.789], [-3.57, 0.193, 12.796], [-6.603, 2.928, 12.882], [-11.931, 2.931, 12.891], [-5.114, 4.233, 14.692], [-5.108, 1.547, 14.693], [-13.413, 1.545, 14.696], [-13.41, -1.097, 14.7], [-10.652, 1.516, 14.731], [-7.869, 1.518, 14.729], [-2.338, 4.202, 14.733], [-2.341, 1.541, 14.733], [-10.642, -1.107, 14.746], [-7.88, -1.107, 14.748], [-9.26, 0.214, 16.788], [-6.48, 2.879, 16.747], [-0.949, 2.881, 16.761], [-12.041, 2.878, 16.747], [-3.736, 0.217, 16.757], [-9.257, 2.87, 16.737], [-6.486, 0.217, 16.748], [-0.956, 0.214, 16.729], [-12.033, 0.217, 16.75], [-3.727, 2.88, 16.73], [-7.866, 1.549, 18.755], [-5.106, 4.211, 18.755], [-13.42, 1.548, 18.75], [-10.645, -1.12, 18.749], [-2.348, 1.548, 18.746], [-10.644, 1.547, 18.753], [-7.866, -1.122, 18.753], [-2.347, 4.212, 18.747], [-13.422, -1.119, 18.749], [-5.107, 1.548, 18.757], [-9.25, 0.215, 20.756], [-6.487, 2.881, 20.779], [-0.97, 2.881, 20.756], [-12.033, 2.88, 20.747], [-3.73, 0.217, 20.775], [-9.245, 2.879, 20.76], [-6.481, 0.215, 20.782], [-0.973, 0.216, 20.758], [-12.032, 0.214, 20.754], [-3.733, 2.88, 20.78], [-7.866, 1.549, 22.782], [-5.108, 4.213, 22.815], [-13.43, 1.55, 22.742], [-10.633, -1.119, 22.741], [-2.353, 1.547, 22.781], [-10.633, 1.548, 22.742], [-7.864, -1.119, 22.782], [-2.352, 4.213, 22.783], [-13.431, -1.119, 22.741], [-5.108, 1.547, 22.814]]}, "structure_relaxed_in_r2scan": {"lattice_angstrom": [[0.0, 5.329, 0.0], [-13.845, -2.664, 0.0], [0.277, -1.553, 38.075]], "species": ["Rh", "Zr", "Zr", "Zr", "Zr", "Zr", "Rh", "Rh", "Rh", "Rh", "Rh", "Rh", "Rh", "Rh", "Rh", "Rh", "Rh", "Rh", "Rh", "Rh", "Si", "Si", "Si", "Si", "Si", "Si", "Si", "Si", "Si", "C", "C", "C", "C", "C", "C", "C", "C", "C", "Si", "Si", "Si", "Si", "Si", "Si", "Si", "Si", "Si", "C", "C", "C", "C", "C", "C", "C", "C", "C", "Si", "Si", "Si", "Si", "Si", "Si", "Si", "Si", "Si", "C", "C", "C", "C", "C", "C", "C", "C", "C", "Si", "Si", "Si", "Si", "Si", "Si", "Si", "Si", "Si", "C", "C", "C", "C", "C", "C", "C", "C", "C", "Si", "Si", "Si", "Si", "Si", "Si", "Si", "Si", "Si", "C", "C", "C", "C", "C", "C", "C", "C", "C", "Si", "Si", "Si", "Si", "Si", "Si", "Si", "Si", "Si", "C", "C", "C", "C", "C", "C", "C", "C", "C", "Si", "Si", "Si", "Si", "Si", "Si", "Si", "Si", "Si", "C", "C", "C", "C", "C", "C", "C", "C", "C", "Si", "Si", "Si", "Si", "Si", "Si", "Si", "Si", "Si", "C", "C", "C", "C", "C", "C", "C", "C", "C", "Si", "Si", "Si", "Si", "Si", "Si", "Si", "Si", "Si", "Rh", "Rh", "Rh", "Rh", "Zr", "Rh", "Zr", "Zr", "Zr", "Zr", "Rh", "Rh", "Rh", "Rh", "Rh", "Rh", "Rh", "Rh", "Rh", "Rh", "Zr", "Zr", "Zr", "Zr", "Zr", "Rh", "Rh", "Rh", "Rh", "Rh", "Rh", "Rh", "Rh", "Rh", "Rh", "Rh", "Rh", "Rh", "Rh", "Rh", "Zr", "Zr", "Zr", "Zr", "Zr", "Rh", "Rh", "Rh", "Rh", "Rh", "Rh", "Rh", "Rh", "Rh", "Rh", "Rh", "Rh", "Rh", "Rh", "Rh"], "cartesian_positions_angstrom": [[-12.308, 1.756, -13.377], [-12.308, -0.906, -13.364], [-9.562, 1.752, -13.365], [-1.21, 4.416, -13.368], [-4.021, 1.751, -13.317], [-6.749, -0.913, -13.319], [-9.507, -0.91, -13.279], [-1.264, 1.754, -13.278], [-3.975, 4.416, -13.215], [-6.794, 1.751, -13.216], [-10.962, 3.068, -11.292], [-13.655, -2.263, -11.29], [-10.964, 0.451, -11.263], [-13.651, 0.451, -11.267], [-2.561, 0.415, -11.104], [-8.209, 3.079, -11.104], [-2.563, 3.082, -11.097], [-8.207, 0.416, -11.098], [-5.387, 3.078, -11.071], [-5.384, 0.414, -11.072], [-12.308, 1.788, -9.836], [-1.227, 4.416, -9.763], [-9.542, 1.75, -9.764], [-10.082, -0.923, -9.738], [-0.688, 1.744, -9.738], [-4.122, 4.408, -9.708], [-6.648, 1.743, -9.708], [-3.714, 1.741, -9.686], [-7.056, -0.924, -9.685], [-10.663, -0.902, -7.906], [-0.106, 1.764, -7.906], [-12.308, 1.795, -7.928], [-9.267, 1.773, -7.876], [-1.502, 4.438, -7.875], [-3.198, 1.767, -7.842], [-7.573, -0.898, -7.842], [-6.237, 1.766, -7.839], [-4.534, 4.431, -7.84], [-12.307, -0.008, -7.371], [-9.167, 0.008, -7.233], [-1.603, 2.672, -7.233], [-10.772, 2.661, -7.243], [-13.842, -2.667, -7.244], [-3.047, 0.005, -7.209], [-7.724, 2.669, -7.208], [-4.678, 2.673, -7.196], [-6.092, 0.008, -7.196], [-12.307, -0.01, -5.417], [-9.21, 0.003, -5.343], [-10.776, 2.662, -5.35], [-6.129, 0.006, -5.318], [-7.71, 2.669, -5.326], [-3.06, 0.004, -5.326], [-4.64, 2.671, -5.318], [0.005, -0.003, -5.351], [-1.56, 2.668, -5.343], [0.001, 1.776, -4.738], [-10.771, -0.889, -4.738], [-12.308, 1.766, -4.735], [-7.683, -0.884, -4.709], [-9.238, 1.778, -4.712], [-4.604, 4.445, -4.702], [-6.165, 1.78, -4.702], [-1.532, 4.443, -4.712], [-3.086, 1.78, -4.709], [0.0, 1.776, -2.831], [-10.768, -0.888, -2.831], [-12.307, 1.776, -2.831], [-7.692, -0.888, -2.831], [-9.23, 1.776, -2.831], [-4.615, 4.441, -2.831], [-6.153, 1.776, -2.831], [-1.538, 4.441, -2.831], [-3.077, 1.776, -2.831], [-1.538, 0.888, -2.204], [-12.307, -1.776, -2.204], [0.0, 3.553, -2.204], [-9.23, -1.776, -2.204], [-10.768, 0.888, -2.204], [-6.153, 3.553, -2.204], [-7.692, 0.888, -2.204], [-3.077, 3.553, -2.204], [-4.615, 0.888, -2.204], [-1.538, 0.888, -0.317], [-12.307, -1.776, -0.317], [0.0, 3.553, -0.317], [-9.23, -1.776, -0.317], [-10.768, 0.888, -0.317], [-6.153, 3.553, -0.317], [-7.692, 0.888, -0.317], [-3.077, 3.553, -0.317], [-4.615, 0.888, -0.317], [-12.307, 0.0, 0.314], [-9.23, 0.0, 0.314], [-10.768, 2.664, 0.314], [-6.153, 0.0, 0.314], [-7.692, 2.664, 0.314], [-3.077, 0.0, 0.314], [-4.615, 2.664, 0.314], [0.0, 0.0, 0.314], [-1.538, 2.664, 0.314], [-12.307, 0.0, 2.206], [-9.23, 0.0, 2.206], [-10.768, 2.664, 2.206], [-6.153, 0.0, 2.206], [-7.692, 2.664, 2.206], [-3.077, 0.0, 2.206], [-4.615, 2.664, 2.206], [0.0, 0.0, 2.206], [-1.538, 2.664, 2.206], [-1.538, 0.888, 2.831], [-12.307, -1.776, 2.831], [0.0, 3.553, 2.831], [-9.23, -1.776, 2.831], [-10.768, 0.888, 2.831], [-6.153, 3.553, 2.831], [-7.692, 0.888, 2.831], [-3.077, 3.553, 2.831], [-4.615, 0.888, 2.831], [-1.543, 0.889, 4.718], [-12.305, -1.761, 4.717], [-0.005, 3.564, 4.718], [-9.23, -1.778, 4.718], [-10.764, 0.895, 4.717], [-6.156, 3.568, 4.717], [-7.697, 0.894, 4.717], [-3.072, 3.554, 4.718], [-4.61, 0.899, 4.718], [-0.011, 1.786, 5.34], [-10.756, -0.879, 5.351], [-12.303, 1.79, 5.333], [-7.705, -0.88, 5.352], [-9.23, 1.78, 5.369], [-4.604, 4.451, 5.339], [-6.158, 1.789, 5.334], [-1.546, 4.446, 5.365], [-3.069, 1.782, 5.364], [-12.302, 1.796, 7.2], [-6.16, 1.795, 7.201], [-4.599, 4.456, 7.213], [-0.017, 1.793, 7.215], [-10.748, -0.87, 7.239], [-7.712, -0.871, 7.242], [-3.063, 1.792, 7.269], [-1.552, 4.457, 7.271], [-9.23, 1.791, 7.282], [-12.311, 0.007, 7.793], [-6.15, 0.007, 7.795], [-4.625, 2.678, 7.836], [-13.836, 2.68, 7.841], [-10.784, 2.689, 7.886], [-7.677, 2.69, 7.89], [-3.093, 0.026, 7.928], [-1.524, 2.691, 7.931], [-9.231, 0.027, 7.948], [-12.32, -0.017, 9.626], [-6.14, -0.018, 9.629], [-4.649, 2.665, 9.697], [-13.812, 2.67, 9.704], [-10.806, 2.704, 9.787], [-7.656, 2.705, 9.796], [-3.112, 0.055, 9.878], [-1.506, 2.721, 9.886], [-9.233, 0.066, 9.929], [-12.325, 1.678, 10.361], [-6.133, 1.677, 10.364], [-4.689, 4.391, 10.416], [-13.769, -0.928, 10.421], [-10.852, -0.834, 10.458], [-7.613, -0.824, 10.459], [-3.12, 1.913, 10.483], [-1.5, 4.583, 10.485], [-9.233, 1.954, 10.508], [-12.113, 0.219, 12.546], [-6.397, 0.219, 12.552], [-3.81, 2.827, 12.679], [-0.871, 0.156, 12.693], [-9.251, 0.112, 12.704], [-9.263, 2.775, 12.784], [-1.108, 2.822, 12.756], [-3.56, 0.163, 12.764], [-6.608, 2.885, 12.868], [-11.927, 2.888, 12.878], [-5.106, 4.197, 14.696], [-5.107, 1.508, 14.698], [-13.412, 1.506, 14.7], [-13.418, -1.131, 14.701], [-10.652, 1.481, 14.706], [-7.867, 1.482, 14.708], [-2.338, 4.177, 14.723], [-2.339, 1.515, 14.725], [-10.638, -1.137, 14.734], [-7.882, -1.138, 14.735], [-9.258, 0.186, 16.769], [-6.478, 2.854, 16.727], [-0.949, 2.858, 16.746], [-12.041, 2.854, 16.729], [-3.733, 0.193, 16.744], [-9.258, 2.84, 16.72], [-6.488, 0.196, 16.732], [-0.963, 0.192, 16.72], [-12.033, 0.196, 16.734], [-3.718, 2.858, 16.722], [-7.866, 1.53, 18.744], [-5.108, 4.192, 18.741], [-13.418, 1.53, 18.74], [-10.646, -1.14, 18.734], [-2.346, 1.528, 18.737], [-10.642, 1.53, 18.742], [-7.866, -1.142, 18.734], [-2.345, 4.193, 18.738], [-13.419, -1.136, 18.736], [-5.108, 1.531, 18.745], [-9.251, 0.201, 20.748], [-6.481, 2.862, 20.769], [-0.964, 2.863, 20.751], [-12.032, 2.863, 20.745], [-3.733, 0.198, 20.764], [-9.244, 2.868, 20.74], [-6.487, 0.196, 20.761], [-0.97, 0.198, 20.741], [-12.031, 0.198, 20.734], [-3.729, 2.864, 20.76], [-7.864, 1.532, 22.765], [-5.109, 4.198, 22.796], [-13.425, 1.539, 22.732], [-10.636, -1.137, 22.731], [-2.353, 1.53, 22.764], [-10.635, 1.539, 22.732], [-7.865, -1.134, 22.766], [-2.353, 4.196, 22.766], [-13.426, -1.136, 22.731], [-5.107, 1.533, 22.795]]}}, {"contact_face": "(110)", "contact_strains_percent": [4.4, -4.1], "area_angstrom2": 65.6, "formula": "C64Rh42Si73Zr13", "electron_barrier_eV": 0.86, "hole_barrier_eV": 2.05, "interface_energy_J_per_m2": 1.24, "rough_electron_barrier_at_the_opposite_face_eV": 1.38, "k_mesh": [6, 2, 1], "largest_force_eV_per_angstrom": 0.08, "relaxation_settled": true, "thickest_mixed_layer_angstrom": 2.6, "contact_atoms": 55, "contact_atoms_over_3.6_angstrom_from_the_semiconductors": 28, "structure_from_the_learned_potential": {"lattice_angstrom": [[0.0, 5.329, 0.0], [-12.307, 0.0, 0.0], [-0.622, -0.494, 34.968]], "species": ["Rh", "Rh", "Rh", "Rh", "Rh", "Rh", "Zr", "Zr", "Zr", "Rh", "Rh", "Rh", "Si", "Rh", "Rh", "Rh", "Rh", "Si", "Rh", "Rh", "Zr", "Si", "Si", "Si", "Si", "Si", "Si", "Si", "C", "C", "C", "C", "C", "C", "C", "C", "Si", "Si", "Si", "Si", "Si", "Si", "Si", "Si", "C", "C", "C", "C", "C", "C", "C", "C", "Si", "Si", "Si", "Si", "Si", "Si", "Si", "Si", "C", "C", "C", "C", "C", "C", "C", "C", "Si", "Si", "Si", "Si", "Si", "Si", "Si", "Si", "C", "C", "C", "C", "C", "C", "C", "C", "Si", "Si", "Si", "Si", "Si", "Si", "Si", "Si", "C", "C", "C", "C", "C", "C", "C", "C", "Si", "Si", "Si", "Si", "Si", "Si", "Si", "Si", "C", "C", "C", "C", "C", "C", "C", "C", "Si", "Si", "Si", "Si", "Si", "Si", "Si", "Si", "C", "C", "C", "C", "C", "C", "C", "C", "Si", "Si", "Si", "Si", "Si", "Si", "Si", "Si", "C", "C", "C", "C", "C", "C", "C", "C", "Si", "Si", "Si", "Si", "Si", "Si", "Si", "Si", "Rh", "Rh", "Rh", "Rh", "Rh", "Rh", "Rh", "Rh", "Rh", "Zr", "Zr", "Zr", "Rh", "Rh", "Rh", "Rh", "Rh", "Rh", "Zr", "Zr", "Zr", "Rh", "Rh", "Rh", "Rh", "Rh", "Rh", "Rh", "Rh", "Rh", "Zr", "Zr", "Zr", "Rh", "Rh", "Rh"], "cartesian_positions_angstrom": [[-12.172, 0.56, -14.807], [-8.027, 3.423, -14.589], [-3.995, 3.408, -14.561], [-3.987, 0.75, -14.538], [-8.014, 0.774, -14.534], [-12.194, 3.322, -14.452], [-10.07, 4.763, -13.336], [-2.031, 4.686, -13.284], [-5.999, 4.8, -13.248], [-5.951, 2.098, -13.193], [-9.943, 2.087, -13.162], [-2.146, 2.016, -12.972], [-12.238, 1.551, -12.811], [-3.937, 3.361, -11.475], [-12.005, 3.443, -11.43], [-7.966, 1.032, -11.347], [-4.044, 0.768, -11.285], [-6.509, 3.022, -11.159], [-8.898, 3.639, -11.094], [-11.054, 0.752, -10.954], [-1.682, 4.645, -10.159], [-2.77, 1.974, -9.788], [-5.985, 1.293, -9.782], [-4.883, 4.5, -9.748], [-9.419, 1.807, -9.74], [-0.35, 1.883, -9.71], [-10.683, 4.281, -9.679], [-7.458, 4.699, -9.683], [-6.13, 1.731, -7.905], [-3.072, 1.804, -7.888], [-4.626, 4.429, -7.878], [-1.542, 4.463, -7.884], [-9.245, 1.769, -7.873], [-0.027, 1.811, -7.834], [-7.674, 4.454, -7.837], [-10.766, 4.413, -7.828], [-7.677, 2.65, -7.288], [-3.065, 0.013, -7.274], [-0.027, 0.011, -7.258], [-4.608, 2.653, -7.267], [-1.556, 2.715, -7.224], [-9.229, 5.32, -7.226], [-10.788, 2.648, -7.204], [-6.138, 5.319, -7.184], [-9.23, -0.003, -5.342], [-10.769, 2.658, -5.327], [-6.149, 5.327, -5.318], [-7.687, 2.657, -5.375], [-3.085, 5.336, -5.363], [-4.62, 2.664, -5.363], [-0.0, 0.002, -5.352], [-1.546, 2.674, -5.331], [-10.775, 4.442, -4.715], [-0.01, 1.775, -4.714], [-7.692, 4.433, -4.718], [-9.225, 1.775, -4.717], [-4.607, 4.438, -4.717], [-6.15, 1.779, -4.718], [-1.544, 4.449, -4.723], [-3.081, 1.779, -4.722], [-10.768, 4.441, -2.831], [0.0, 1.776, -2.831], [-7.692, 4.441, -2.831], [-9.23, 1.776, -2.831], [-4.615, 4.441, -2.831], [-6.153, 1.776, -2.831], [-1.538, 4.441, -2.831], [-3.077, 1.776, -2.831], [0.0, 3.553, -2.204], [-1.538, 0.888, -2.204], [-9.23, 3.553, -2.204], [-10.768, 0.888, -2.204], [-6.153, 3.553, -2.204], [-7.692, 0.888, -2.204], [-3.077, 3.553, -2.204], [-4.615, 0.888, -2.204], [0.0, 3.553, -0.317], [-1.538, 0.888, -0.317], [-9.23, 3.553, -0.317], [-10.768, 0.888, -0.317], [-6.153, 3.553, -0.317], [-7.692, 0.888, -0.317], [-3.077, 3.553, -0.317], [-4.615, 0.888, -0.317], [-9.23, 0.0, 0.314], [-10.768, 2.664, 0.314], [-6.153, 5.329, 0.314], [-7.692, 2.664, 0.314], [-3.077, 5.329, 0.314], [-4.615, 2.664, 0.314], [0.0, 0.0, 0.314], [-1.538, 2.664, 0.314], [-9.23, 0.0, 2.206], [-10.768, 2.664, 2.206], [-6.153, 5.329, 2.206], [-7.692, 2.664, 2.206], [-3.077, 5.329, 2.206], [-4.615, 2.664, 2.206], [0.0, 0.0, 2.206], [-1.538, 2.664, 2.206], [0.0, 3.553, 2.831], [-1.538, 0.888, 2.831], [-9.23, 3.553, 2.831], [-10.768, 0.888, 2.831], [-6.153, 3.553, 2.831], [-7.692, 0.888, 2.831], [-3.077, 3.553, 2.831], [-4.615, 0.888, 2.831], [0.003, 3.55, 4.726], [-1.537, 0.888, 4.724], [-9.233, 3.55, 4.726], [-10.768, 0.887, 4.728], [-6.156, 3.556, 4.719], [-7.693, 0.888, 4.725], [-3.074, 3.556, 4.718], [-4.616, 0.893, 4.721], [-10.768, 4.441, 5.35], [-0.001, 1.773, 5.354], [-7.697, 4.439, 5.345], [-9.229, 1.773, 5.354], [-4.615, 4.442, 5.335], [-6.155, 1.782, 5.339], [-1.533, 4.439, 5.344], [-3.076, 1.782, 5.339], [-4.615, 4.443, 7.222], [-6.154, 1.789, 7.235], [-3.078, 1.787, 7.233], [-1.527, 4.439, 7.24], [-7.703, 4.439, 7.243], [-10.769, 4.442, 7.254], [-12.31, 1.771, 7.257], [-9.227, 1.771, 7.259], [-3.07, 5.337, 7.828], [-6.159, 0.009, 7.829], [-4.616, 2.671, 7.861], [-10.769, 2.67, 7.869], [-7.688, 2.665, 7.875], [-1.544, 2.665, 7.872], [-12.301, 5.321, 7.889], [-9.237, 5.32, 7.89], [-6.162, 5.333, 9.71], [-3.065, 5.329, 9.709], [-4.617, 2.658, 9.757], [-10.77, 2.658, 9.76], [-12.282, 5.29, 9.804], [-9.26, 5.29, 9.812], [-7.664, 2.643, 9.809], [-1.57, 2.644, 9.802], [-4.614, 4.481, 10.285], [-12.287, 1.765, 10.339], [-9.259, 1.762, 10.343], [-7.65, 4.443, 10.368], [-1.576, 4.437, 10.379], [-3.104, 1.734, 10.463], [-6.126, 1.735, 10.474], [-10.77, 4.376, 10.612], [-4.589, 2.921, 12.07], [-0.465, 0.212, 12.114], [-8.702, 0.219, 12.13], [-8.452, 2.919, 12.162], [-0.679, 2.924, 12.202], [-4.577, 0.32, 12.291], [-10.729, 4.2, 13.174], [-2.595, 4.276, 13.476], [-6.57, 4.279, 13.493], [-10.732, 1.609, 13.475], [-6.622, 1.577, 13.56], [-2.538, 1.581, 13.565], [-0.446, 0.239, 14.776], [-8.706, 0.251, 14.814], [-4.58, 2.926, 14.838], [-8.697, 2.922, 14.84], [-0.46, 2.908, 14.878], [-4.577, 0.249, 14.999], [-10.729, 4.246, 16.171], [-2.509, 4.241, 16.209], [-6.655, 4.244, 16.219], [-10.723, 1.58, 16.215], [-2.514, 1.584, 16.287], [-6.652, 1.58, 16.266], [-8.688, 0.246, 17.622], [-0.456, 0.272, 17.518], [-4.58, 0.243, 17.67], [-8.687, 2.916, 17.614], [-0.473, 2.925, 17.67], [-4.586, 2.909, 17.618], [-10.712, 1.585, 19.006], [-2.554, 1.57, 19.052], [-6.645, 1.597, 18.988], [-10.697, 4.238, 18.952], [-2.573, 4.215, 19.0], [-6.626, 4.261, 19.01]]}, "structure_relaxed_in_r2scan": {"lattice_angstrom": [[0.0, 5.329, 0.0], [-12.307, 0.0, 0.0], [-0.607, -0.447, 34.977]], "species": ["Rh", "Rh", "Rh", "Rh", "Rh", "Rh", "Zr", "Zr", "Zr", "Rh", "Rh", "Rh", "Si", "Rh", "Rh", "Rh", "Rh", "Si", "Rh", "Rh", "Zr", "Si", "Si", "Si", "Si", "Si", "Si", "Si", "C", "C", "C", "C", "C", "C", "C", "C", "Si", "Si", "Si", "Si", "Si", "Si", "Si", "Si", "C", "C", "C", "C", "C", "C", "C", "C", "Si", "Si", "Si", "Si", "Si", "Si", "Si", "Si", "C", "C", "C", "C", "C", "C", "C", "C", "Si", "Si", "Si", "Si", "Si", "Si", "Si", "Si", "C", "C", "C", "C", "C", "C", "C", "C", "Si", "Si", "Si", "Si", "Si", "Si", "Si", "Si", "C", "C", "C", "C", "C", "C", "C", "C", "Si", "Si", "Si", "Si", "Si", "Si", "Si", "Si", "C", "C", "C", "C", "C", "C", "C", "C", "Si", "Si", "Si", "Si", "Si", "Si", "Si", "Si", "C", "C", "C", "C", "C", "C", "C", "C", "Si", "Si", "Si", "Si", "Si", "Si", "Si", "Si", "C", "C", "C", "C", "C", "C", "C", "C", "Si", "Si", "Si", "Si", "Si", "Si", "Si", "Si", "Rh", "Rh", "Rh", "Rh", "Rh", "Rh", "Rh", "Rh", "Rh", "Zr", "Zr", "Zr", "Rh", "Rh", "Rh", "Rh", "Rh", "Rh", "Zr", "Zr", "Zr", "Rh", "Rh", "Rh", "Rh", "Rh", "Rh", "Rh", "Rh", "Rh", "Zr", "Zr", "Zr", "Rh", "Rh", "Rh"], "cartesian_positions_angstrom": [[-12.2, 0.578, -14.798], [-8.057, 3.404, -14.551], [-4.024, 3.375, -14.532], [-4.015, 0.717, -14.549], [-8.048, 0.76, -14.527], [-12.198, 3.312, -14.458], [-10.114, 4.741, -13.362], [-2.029, 4.641, -13.298], [-6.023, 4.785, -13.292], [-5.976, 2.057, -13.201], [-9.963, 2.078, -13.161], [-2.17, 1.971, -13.025], [-12.277, 1.522, -12.776], [-3.912, 3.336, -11.466], [-12.021, 3.44, -11.462], [-7.957, 1.051, -11.288], [-4.064, 0.753, -11.261], [-6.499, 3.023, -11.181], [-8.86, 3.645, -11.145], [-11.047, 0.737, -10.962], [-1.69, 4.609, -10.18], [-2.749, 1.939, -9.78], [-5.982, 1.257, -9.784], [-4.869, 4.48, -9.74], [-9.443, 1.824, -9.738], [-0.319, 1.886, -9.688], [-10.694, 4.267, -9.7], [-7.45, 4.688, -9.684], [-6.126, 1.739, -7.916], [-3.062, 1.809, -7.88], [-4.623, 4.432, -7.866], [-1.54, 4.461, -7.893], [-9.246, 1.782, -7.874], [-0.017, 1.818, -7.819], [-7.677, 4.461, -7.84], [-10.756, 4.416, -7.843], [-7.676, 2.656, -7.294], [-3.058, 0.018, -7.278], [-0.021, 0.015, -7.27], [-4.6, 2.655, -7.266], [-1.547, 2.713, -7.217], [-9.23, 5.328, -7.234], [-10.784, 2.66, -7.197], [-6.138, 5.324, -7.186], [-9.228, 0.002, -5.344], [-10.764, 2.662, -5.321], [-6.147, 5.331, -5.318], [-7.683, 2.66, -5.375], [-3.079, 5.336, -5.36], [-4.617, 2.665, -5.359], [0.003, 0.002, -5.354], [-1.544, 2.674, -5.325], [-10.772, 4.445, -4.719], [-0.005, 1.776, -4.718], [-7.69, 4.436, -4.723], [-9.224, 1.777, -4.72], [-4.605, 4.44, -4.721], [-6.148, 1.782, -4.72], [-1.539, 4.448, -4.724], [-3.078, 1.779, -4.724], [-10.768, 4.441, -2.831], [0.0, 1.776, -2.831], [-7.692, 4.441, -2.831], [-9.23, 1.776, -2.831], [-4.615, 4.441, -2.831], [-6.153, 1.776, -2.831], [-1.538, 4.441, -2.831], [-3.077, 1.776, -2.831], [0.0, 3.553, -2.204], [-1.538, 0.888, -2.204], [-9.23, 3.553, -2.204], [-10.768, 0.888, -2.204], [-6.153, 3.553, -2.204], [-7.692, 0.888, -2.204], [-3.077, 3.553, -2.204], [-4.615, 0.888, -2.204], [0.0, 3.553, -0.317], [-1.538, 0.888, -0.317], [-9.23, 3.553, -0.317], [-10.768, 0.888, -0.317], [-6.153, 3.553, -0.317], [-7.692, 0.888, -0.317], [-3.077, 3.553, -0.317], [-4.615, 0.888, -0.317], [-9.23, 0.0, 0.314], [-10.768, 2.664, 0.314], [-6.153, 5.329, 0.314], [-7.692, 2.664, 0.314], [-3.077, 5.329, 0.314], [-4.615, 2.664, 0.314], [0.0, 0.0, 0.314], [-1.538, 2.664, 0.314], [-9.23, 0.0, 2.206], [-10.768, 2.664, 2.206], [-6.153, 5.329, 2.206], [-7.692, 2.664, 2.206], [-3.077, 5.329, 2.206], [-4.615, 2.664, 2.206], [0.0, 0.0, 2.206], [-1.538, 2.664, 2.206], [0.0, 3.553, 2.831], [-1.538, 0.888, 2.831], [-9.23, 3.553, 2.831], [-10.768, 0.888, 2.831], [-6.153, 3.553, 2.831], [-7.692, 0.888, 2.831], [-3.077, 3.553, 2.831], [-4.615, 0.888, 2.831], [0.003, 3.548, 4.722], [-1.54, 0.886, 4.723], [-9.232, 3.549, 4.722], [-10.767, 0.886, 4.724], [-6.154, 3.553, 4.718], [-7.689, 0.887, 4.722], [-3.074, 3.553, 4.719], [-4.614, 0.889, 4.724], [-10.768, 4.44, 5.347], [-0.002, 1.771, 5.349], [-7.695, 4.437, 5.343], [-9.226, 1.772, 5.347], [-4.614, 4.438, 5.34], [-6.152, 1.78, 5.346], [-1.532, 4.437, 5.343], [-3.076, 1.781, 5.347], [-4.613, 4.439, 7.225], [-6.15, 1.784, 7.242], [-3.076, 1.784, 7.244], [-1.528, 4.435, 7.234], [-7.7, 4.436, 7.233], [-10.767, 4.437, 7.243], [-12.31, 1.767, 7.243], [-9.223, 1.768, 7.241], [-3.069, 5.331, 7.837], [-6.157, 0.002, 7.836], [-4.614, 2.669, 7.882], [-10.766, 2.658, 7.856], [-7.689, 2.662, 7.873], [-1.537, 2.663, 7.877], [-12.3, 5.317, 7.879], [-9.234, 5.319, 7.878], [-6.165, 5.305, 9.709], [-3.061, 5.304, 9.71], [-4.615, 2.64, 9.78], [-10.764, 2.621, 9.729], [-12.274, 5.262, 9.788], [-9.259, 5.264, 9.789], [-7.662, 2.623, 9.788], [-1.563, 2.624, 9.795], [-4.614, 4.476, 10.31], [-12.274, 1.736, 10.336], [-9.255, 1.736, 10.338], [-7.662, 4.424, 10.352], [-1.566, 4.424, 10.364], [-3.094, 1.707, 10.489], [-6.135, 1.707, 10.495], [-10.766, 4.334, 10.573], [-4.601, 2.943, 12.101], [-0.523, 0.253, 12.137], [-8.653, 0.26, 12.151], [-8.406, 2.934, 12.135], [-0.774, 2.934, 12.146], [-4.598, 0.347, 12.308], [-10.738, 4.176, 13.022], [-2.632, 4.289, 13.505], [-6.56, 4.292, 13.524], [-10.743, 1.585, 13.514], [-6.633, 1.591, 13.585], [-2.551, 1.588, 13.586], [-0.479, 0.26, 14.798], [-8.701, 0.272, 14.826], [-4.59, 2.92, 14.864], [-8.716, 2.951, 14.812], [-0.468, 2.941, 14.81], [-4.59, 0.261, 15.017], [-10.741, 4.255, 16.178], [-2.519, 4.25, 16.237], [-6.664, 4.253, 16.251], [-10.742, 1.6, 16.211], [-2.517, 1.593, 16.283], [-6.669, 1.592, 16.273], [-8.708, 0.267, 17.626], [-0.46, 0.282, 17.53], [-4.594, 0.259, 17.672], [-8.707, 2.928, 17.613], [-0.482, 2.929, 17.643], [-4.59, 2.926, 17.639], [-10.723, 1.615, 19.018], [-2.573, 1.596, 19.045], [-6.653, 1.611, 18.978], [-10.721, 4.267, 18.957], [-2.563, 4.238, 19.017], [-6.65, 4.268, 19.024]]}}], "notes_on_the_results": {"notes": ["in 1 of its 2 cells the two crystals have mixed, so the interface isn't abrupt: the barrier there is that of the mixed layer found, and not of the contact's own crystal and face, and the interface energy includes the heat of that reaction, as far as this thin cell and short search let it go", "the search could add or remove atoms at the chemical potentials given, as if from a reservoir, and the interface energy includes what that gained; had the two crystals been their only source, with pure elements left over, the same cells would give 1.49 J/m², or less if those elements reacted in turn"]}, "run_times": ["structure search with the learned potential PET-MAD, 3 runs (80 to 233 atoms): 443 to 774 s each on 16 vCPUs (AMD EPYC).", "r²SCAN relaxation in our DFT code, 2 runs (192 to 233 atoms): 326 to 463 s each on 16 vCPUs (AMD EPYC).", "r²SCAN single point in our DFT code (233 atoms): 1,405 s on 16 vCPUs (AMD EPYC).", "r²SCAN single point in our DFT code (192 atoms): 139 s on 16 vCPUs (AMD EPYC)."]}